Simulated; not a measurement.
{"formula": "Al2TeSe2", "space_group": "I4_1md", "property": "point defect", "of": {"defect": "Te on Al's site"}, "method": {"name": "r²SCAN+rVV10 supercell at one k-point, searched from several starting structures in PBEsol, corrected for its size, and set against HSE06's band edges", "program": "VASP 6.6.1, with our DFT code for the band edges and the permittivity, and pydefect 0.10.1 for the correction", "known_error": "This sort of defect wasn't checked systematically, but donors' levels deeper than 0.1 eV were 0.4 eV from measured ones on average, and anion vacancies' 0.6 eV, and localised holes were up to 0.8 eV too deep; formation energies were 0.5 eV off for Schottky and Frenkel pairs, nearly all in halides, and a like calculation of neutral oxygen vacancies was 0.8 eV off."}, "notes": ["Charges from +3 to −3 were calculated, in a supercell of 50 atoms whose images lie 10.7 Å apart. There, at one mean-value k-point, away from Γ, VASP relaxed 30 defect structures with PBEsol, and then, with r²SCAN+rVV10, the best at each charge that the defect held. A relaxation stops, often at its first step in the second functional, once it is predicted to gain under 4 meV more in the first or 8 meV in the second, and that gain is counted. One that runs out of steps may have up to 50 meV left. The size correction (after Kumagai and Oba) uses a static permittivity of 6.8 to 8.1 by axis.", "The remaining notes are on the crystal's structure and ground state.", "The gap in r²SCAN+rVV10 is typically 20 to 30% too narrow, by our tests.", "With spin–orbit coupling a gap in r²SCAN+rVV10 is usually too narrow, so it needn't be nearer the real one than the gap without."], "caution": "Some of these results are doubtful; see the notes after them.", "values": {"host_band_gap_eV": 3.29, "stable_charges": [1, 0, -1, -3], "further_charges_may_be_stable": true, "transition_levels": [{"charges": "+1/0", "above_valence_band_eV": null, "below_conduction_band_eV": null}, {"charges": "0/-1", "above_valence_band_eV": 1.36, "below_conduction_band_eV": 1.93, "kind": "hole localised at the defect"}, {"charges": "-1/-3", "above_valence_band_eV": 2.01, "below_conduction_band_eV": 1.27}], "formation_energy_with_fermi_level_at_valence_band_top_eV": {"+3": 1.39, "+2": 1.31, "+1": 1.17, "0": 1.87, "-1": 3.23, "-2": 5.28, "-3": 7.25}, "formation_energy_with_fermi_level_in_mid_gap_eV": 1.59, "growth_for_these_energies": {"favours_the_defect": "most", "chemical_potentials_from_elements_at_0_K_eV": {"Te": 0.0, "Al": -1.43}, "in_equilibrium_with": ["elemental Te", "solid Al₂Se₃ (structure by analogy)"]}, "opposite_growth": {"chemical_potentials_from_elements_at_0_K_eV": {"Te": -0.95, "Al": 0.0}, "in_equilibrium_with": ["elemental Al", "solid Al₂Se₃ (structure by analogy)"], "adds_to_formation_energy_eV": 2.38}, "unpaired_electrons": {"+1": 0, "0": 1, "-1": 0, "-3": 0}, "capture_of_a_carrier": {"charge_before": 0, "captures": "electron", "zero_phonon_line_eV": 1.93, "relaxation_energy_eV": 0.56, "mean_phonon_energy_meV": 22, "huang_rhys_factor": 25.2, "classical_barrier_to_nonradiative_capture_eV": 0.84, "emission_peak_if_radiative_eV": 1.37, "emission_width_at_300_K_eV": 0.41}}, "structure": {"cell": {"a": 7.27, "c": 10.669}, "sites": [["Al", "8b", 0, 0.2213, 0], ["Te", "4a", 0, 0, 0.6017], ["Se", "8b", 0, 0.25, 0.2249]], "relaxed_in": "r²SCAN+rVV10", "starting_structure": "a calculated one, made by putting other elements into a structure from the Materials Project or the Crystallography Open Database and relaxing it with the learned potential PET-OMat"}, "ground_state": {"method": "r²SCAN+rVV10", "program": "our DFT code", "energy_above_hull_meV_per_atom": 0, "magnetic_order": "none"}, "notes_on_the_results": {"notes": ["Aligned by the mean electrostatic potential, HSE06's valence-band top lies 0.30 eV below r²SCAN+rVV10's, and its conduction-band bottom 0.10 eV above r²SCAN+rVV10's, whose gap is 2.88 eV with the supercell's settings. These values leave out spin–orbit coupling, which narrows the ground state's gap by 0.12 eV. Unless it is said below, a deep level stays put while those edges move, so its depth changes by that edge's shift.", "The level (+1/0) isn't settled, since if the localised hole comes out too deep, it comes out too near the valence band. The crossing (+1/−1) doesn't depend on that, and lies 1.03 eV above the valence-band top. At the level (0/−1) the hole is localised on and around one Te (one with 1 Al neighbour). Its energy is taken from the orbital that it empties, in the distorted cell with that orbital filled, since r²SCAN would spread it out, and moves with the valence-band top from r²SCAN to HSE06. The level (−1/−3) takes more than one electron at once, but there the charge −2 lies 0.04 eV higher, so near that a negative U isn't shown.", "At a charge of +1, it has 3 Se at 2.77 to 3.09 Å and 2 Te at 2.85 to 3.32 Å, where Al had 3 Se at 2.41 to 2.44 Å and 1 Te at 2.57 Å, and lies 0.7 Å off the site, and 2 Te atoms have moved 0.8 Å off their sites. At a charge of −1, it has 2 Se at 2.71 to 3.04 Å, 1 Te at 2.79 Å and 1 Al at 2.90 Å, where Al had 3 Se at 2.41 to 2.44 Å and 1 Te at 2.57 Å (of which 1 Se is now 3.66 Å away), and lies 1.1 Å off the site, and one Te atom has moved 1.0 Å away from the defect's site. At a charge of −3, it has 1 Al at 2.57 Å and 1 Te at 2.83 Å, where Al had 3 Se at 2.41 to 2.44 Å and 1 Te at 2.57 Å (of which 3 Se are now 3.27 to 3.92 Å away), and lies 1.7 Å off the site, and one Te atom has moved 1.9 Å away from the defect's site. At a charge of 0 the defect has the localised hole. 38% of its orbital is on one Te, with 37% on one Se and 8% on another Te nearby. The first Te's bond to Al, of 2.90 Å, lengthens by 0.36 Å.", "At a charge of +3 it or the atoms near it can rearrange, but the best such structure that was found misses being stable by 0.22 eV where it comes nearest: it has 3 Se at 2.57 to 2.74 Å, where Al had 3 Se at 2.41 to 2.44 Å and 1 Te at 2.57 Å (of which 1 Te is now 3.35 Å away), and lies 0.3 Å off the site, and 2 Te atoms have moved 0.8 Å off their sites, and two Te have formed a bond of 2.85 Å.", "At a charge of 0 the defect can capture an electron from the conduction-band bottom, which frees 1.93 eV. The atoms then move, by 6.2 amu^½ Å in mass-weighted distance, and give 0.56 eV to phonons, so the emission peaks at 1.37 eV. Of that relaxation, 0.10 eV is the correction for the cell's size, mostly for the ions' polarisation beyond it. The motion and its forces are only those within the cell. By the forces that set off that motion, the phonons' mean energy is 22 meV, and so the Huang–Rhys factor is 25. That makes the band 0.26 eV wide at half its height in the cold, and 0.41 eV at 300 K. The two states' parabolas cross 0.84 eV up, which is the classical barrier to capture without light. Any error in HSE06's gap passes into these energies. Stiff modes rule the phonons' mean energy, so the Huang–Rhys factor is a lower bound. In our tests in GaN, this method's emission peaks were 0.15 to 0.9 eV too low.", "At a charge of +3 at least one starting structure didn't settle, or rearranged the whole cell, and is left out.", "These numbers aren't settled, and are only for information. Counted from the valence-band top, the runs put the level (+1/0) at 0.70 eV.", "With the Fermi level less than 0.87 eV below the conduction-band bottom its energy is below zero, so it would form until it had pushed the Fermi level back.", "The size correction reaches 2.0 eV, so the energy at a charge of +3 is less sure. Only the nearest neighbours are listed, so longer bonds may be left out. HSE06 often makes so wide a gap too narrow, by a few tenths of an eV or, in the widest, by over 2 eV, so levels may lie further from one edge or both than is given, and one just inside the true gap may be missed. The edges' error also passes into the formation energies of charged states, and of those with a shallow or localised carrier."]}, "run_times": {"this_property": ["Our DFT code, r²SCAN single point, 2 runs (10 atoms): 10 s (75 k-points) and 13 s (5×5×5 k-mesh) on 4 vCPUs (AMD EPYC).", "Our DFT code, r²SCAN single point with band energies, 2 runs (10 atoms, 75 k-points): 21 s (bands at 43 k-points) and 21 s (bands at 28 k-points) on 4 vCPUs (AMD EPYC).", "Our DFT code, HSE06 single point with band energies (10 atoms, 75 k-points, bands at 2 k-points): 1.7 min on 16 vCPUs (Intel Xeon).", "Our DFT code, r²SCAN single point with band energies (10 atoms, 75 k-points, bands at 4 k-points): 13 s on 4 vCPUs (Intel Xeon).", "Our DFT code, r²SCAN DFPT Γ-point phonons, permittivity and Born charges with their ground state (10 atoms, 75 k-points, further k-points of its own for the field's response): 65 s on 16 vCPUs (Intel Xeon).", "pydefect, finite-size charge corrections, 40 runs: 1 to 4 s each on 4 vCPUs, summing to 88 s.", "Its runs, timed or not, include those on the perfect crystal, and any on an element, but not those behind its hull of competing phases."]}}